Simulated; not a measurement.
{"formula": "La2Ir3PtSb4", "space_group": "P-4m2", "property": "Mössbauer parameters", "of": {"nucleus": "121Sb"}, "method": {"name": "r²SCAN", "program": "dft", "known_error": "In our tests its isomer shifts missed 16 measured ones by 0.5 mm/s on average, and its quadrupole couplings missed 83 measured ones of various elements, three of them Sb's, by 10% in the median."}, "notes": ["The parameters are for atoms at rest. Velocities are for the γ ray of 37.13 keV. The coupling is eQVzz, for the ground level's tabulated quadrupole moment Q of −543 mb (Stone, IAEA, INDC(NDS)-0833, 2021). A site's number counts its element's sites in the structure's order.", "The isomer shift is against InSb, from the density at the nucleus by a straight line that is fitted to the measured shifts of 16 sites. In our tests that line put InSb itself at +0.47 mm/s, and not at zero. How well it ranks similar crystals hasn't been tested.", "Spin–orbit coupling is left out, which can move the gradients at and beside Ir, Pt and Sb. In our tests it moved some heavy elements' by next to nothing, and Bi's in Bi₂Se₃ by over half."], "structure": {"cell": {"a": 4.644, "c": 10.286}, "sites": [["La", "2g", 0, 0.5, 0.2467], ["Ir", "1a", 0, 0, 0], ["Ir", "2g", 0, 0.5, 0.6177], ["Pt", "1b", 0.5, 0.5, 0], ["Sb", "1c", 0.5, 0.5, 0.5], ["Sb", "1d", 0, 0, 0.5], ["Sb", "2g", 0, 0.5, 0.8696]], "relaxed_in": "r²SCAN", "starting_structure": "a calculated one from the Alexandria database"}, "values": {"sites": {"Sb1": {"isomer_shift_mm_per_s": 2.12, "quadrupole_coupling_mm_per_s": 4.26, "Vzz_1e21_V_per_m2": -9.72, "asymmetry": 0, "Vzz_axis": "along c"}, "Sb2": {"isomer_shift_mm_per_s": 2.06, "quadrupole_coupling_mm_per_s": 4.43, "Vzz_1e21_V_per_m2": -10.1, "asymmetry": 0, "Vzz_axis": "along c"}, "Sb3": {"isomer_shift_mm_per_s": 2.33, "quadrupole_coupling_mm_per_s": -2.22, "Vzz_1e21_V_per_m2": 5.06, "asymmetry": 0.11, "Vzz_axis": "at right angles to c"}}, "mean_isomer_shift_mm_per_s": 2.21}, "ground_state": {"method": "r²SCAN", "program": "dft", "energy_above_hull_meV_per_atom": 42, "magnetic_order": "none"}, "notes_on_the_results": {"notes": ["By Löwdin's projections, Sb1's valence shell holds 1.53 s and 3.36 p electrons, of which the p orbital along the axis of Vzz holds 1.23 electrons, and the two across it 1.07 each on average; Sb2's valence shell holds 1.53 s and 3.36 p electrons, of which the p orbital along the axis of Vzz holds 1.23 electrons, and the two across it 1.07 each on average; Sb3's valence shell holds 1.53 s and 3.44 p electrons, of which the p orbital along the axis of Vzz holds 1.15 electrons, and the two across it 1.14 each on average. These counts move charge from anions to cations, so they compare only between sites with like neighbours, and to about 0.03 electron. In our tests an imbalance of under 0.2 electron followed the gradient poorly. In a few test crystals an s electron was worth about −19 mm/s of shift, and a p electron +1."]}, "run_times": {"this_property": ["r²SCAN single point with electric field gradients (10 atoms, 1,800 k-points): 36 s on 16 vCPUs (AMD EPYC).", "r²SCAN single point with electric field gradients (10 atoms, 800 k-points): 54 s on 4 vCPUs (AMD EPYC).", "r²SCAN single point (10 atoms, 384 k-points): 46 s on 4 vCPUs (AMD EPYC).", "Together these used 16 vCPU-minutes."]}}